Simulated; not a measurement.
{"formula": "MgAl10O16", "space_group": "R3m", "property": "phonon spectrum", "method": {"name": "harmonic phonons by finite displacements in r²SCAN", "program": "The DFT code for the forces and phonopy 4.13 for the interpolation, with our own scripts for the force constants and sums", "known_error": "In our tests of r²SCAN on insulators without moments, the highest optical frequency at Γ, without any longitudinal shift, was typically 1.3% from the measured one (91 crystals) and the entropy at 298 K 1.2% (62), with nine in ten within about 6 and 4%, but one soft polar mode was 30% too low."}, "notes": ["The force constants are from frozen waves at 4 distinct wavevectors, on a superlattice that is at least 11 Å across.", "The LO–TO splitting is from Born charges and ε∞ found by perturbation theory with r²SCAN.", "The optical frequencies at Γ are without the shift of the longitudinal modes.", "The sums over the modes are given whether or not the crystal survives to each temperature, and leave out anharmonicity and thermal expansion.", "But for a few atoms, the crystal's cell is nearly 2 copies of a smaller one.", "The smaller cell's bands and phonon branches are folded into this one's zone, so a gap may be direct, or a state or mode lie at Γ, only by that folding.", "An instability between the calculated wavevectors could be missed, as could a weak one to a uniform strain.", "The Debye temperature is that of a Debye spectrum with the same mean frequency, and can lie far from the usual one, which rests on the sound waves.", "The dispersion's lines are in the reciprocal axes of the conventional cell, and run from Γ up to the wave that doubles the primitive cell. A point with * is interpolated, which is least sure for the lowest branches, and can make a real mode imaginary. At ζ = 0 the longitudinal modes have their shift for that direction.", "Wavevectors q are in the reciprocal axes of the conventional cell.", "The remaining notes are on the crystal's structure and ground state.", "The gap in r²SCAN is typically 20 to 30% too narrow, by our tests."], "structure": {"cell": {"a": 5.659, "c": 27.115}, "sites": [["Mg", "3a", 0, 0, 0.0002], ["Al", "3a", 0, 0, 0.1186], ["Al", "3a", 0, 0, 0.3121], ["Al", "3a", 0, 0, 0.5], ["Al", "3a", 0, 0, 0.6207], ["Al", "9b", 0.1613, 0.8387, 0.8894], ["Al", "9b", 0.168, 0.832, 0.3964], ["O", "3a", 0, 0, 0.1873], ["O", "3a", 0, 0, 0.4343], ["O", "3a", 0, 0, 0.6873], ["O", "3a", 0, 0, 0.9275], ["O", "9b", 0.1542, 0.8458, 0.2675], ["O", "9b", 0.1654, 0.8346, 0.7625], ["O", "9b", 0.1659, 0.8341, 0.5236], ["O", "9b", 0.1871, 0.8129, 0.0214]], "relaxed_in": "r²SCAN", "starting_structure": "a calculated one from the Materials Project"}, "values": {"has_imaginary_modes": false, "highest_frequency_cm-1": 927, "optical_frequencies_at_gamma_cm-1": [143, 143, 225, 225, 233, 254, 259, 259, 274, 279, 279, 304, 304, 308, 316, 316, 326, 326, 341, 341, 341, 342, 363, 366, 366, 391, 394, 394, 406, 423, 423, 436, 453, 453, 463, 463, 476, 476, 489, 489, 521, 531, 534, 534, 552, 553, 553, 564, 574, 574, 587, 591, 591, 603, 618, 618, 621, 624, 624, 649, 649, 656, 667, 671, 671, 678, 704, 704, 743, 771, 771, 772, 780, 813, 813, 818, 873, 894], "highest_longitudinal_frequency_at_gamma_cm-1": 927, "frequencies_at_zone_boundary_cm-1": {"q = (0, 0, 3/2)": [79, 79, 100, 100, 167, 194, 233, 237, 237, 270, 270, 274, 286, 286, 297, 297, 309, 318, 318, 320, 320, 341, 341, 349, 349, 365, 369, 369, 391, 392, 392, 402, 402, 442, 442, 447, 458, 471, 471, 484, 484, 488, 488, 524, 540, 540, 549, 553, 563, 565, 565, 569, 569, 594, 599, 599, 609, 609, 609, 619, 619, 634, 644, 644, 646, 672, 672, 688, 707, 707, 746, 766, 771, 771, 781, 813, 813, 813, 843, 888, 926], "q = (0, 1/2, 1)": [157, 166, 187, 195, 205, 219, 227, 228, 255, 269, 283, 292, 295, 300, 311, 317, 327, 327, 341, 343, 346, 354, 360, 370, 372, 380, 381, 396, 400, 410, 414, 421, 425, 438, 443, 456, 456, 458, 464, 476, 486, 488, 492, 500, 512, 515, 522, 524, 539, 540, 551, 552, 572, 579, 583, 586, 595, 600, 606, 616, 638, 638, 643, 645, 665, 673, 680, 682, 695, 700, 709, 761, 772, 774, 795, 814, 819, 852, 861, 883, 902], "q = (1/2, 0, 1/2)": [167, 175, 187, 197, 208, 214, 224, 259, 265, 265, 281, 294, 296, 302, 304, 309, 320, 326, 336, 337, 341, 349, 356, 363, 363, 385, 386, 388, 410, 412, 416, 419, 431, 440, 446, 453, 457, 460, 466, 482, 483, 489, 492, 498, 512, 517, 523, 532, 533, 543, 549, 557, 561, 564, 587, 591, 599, 606, 608, 618, 626, 627, 655, 660, 665, 667, 676, 678, 692, 692, 730, 745, 772, 780, 808, 813, 828, 839, 852, 884, 904]}, "dispersion_cm-1": {"(ζ, 0, 0)": {"ζ = 0": [0, 0, 0, 143, 143, 225, 226, 233, 254, 259, 259, 274, 279, 283, 304, 307, 308, 316, 318, 326, 326, 341, 341, 342, 342, 363, 366, 366, 391, 394, 397, 406, 423, 426, 436, 453, 453, 463, 469, 476, 478, 489, 521, 521, 531, 534, 551, 552, 553, 564, 572, 574, 585, 587, 591, 594, 603, 618, 621, 621, 624, 639, 649, 656, 667, 671, 671, 678, 690, 704, 739, 743, 771, 773, 780, 797, 813, 818, 873, 894, 926], "ζ = 3/4*": [124, 128, 140, 172, 192, 232, 239, 250, 251, 259, 264, 269, 282, 289, 298, 303, 310, 319, 326, 326, 335, 344, 346, 350, 359, 373, 375, 385, 388, 406, 408, 421, 423, 431, 440, 444, 459, 468, 470, 487, 491, 493, 494, 519, 529, 534, 543, 546, 553, 554, 564, 566, 568, 571, 579, 586, 600, 603, 606, 623, 623, 624, 646, 648, 657, 678, 679, 686, 697, 703, 737, 747, 772, 777, 796, 807, 814, 830, 863, 890, 909], "ζ = 3/2": [157, 166, 187, 195, 205, 219, 227, 228, 255, 269, 283, 292, 295, 300, 311, 317, 327, 327, 341, 343, 346, 354, 360, 370, 372, 380, 381, 396, 400, 410, 414, 421, 425, 438, 443, 456, 456, 458, 464, 476, 486, 488, 492, 500, 512, 515, 522, 524, 539, 540, 551, 552, 572, 579, 583, 586, 595, 600, 606, 616, 638, 638, 643, 645, 665, 673, 680, 682, 695, 700, 709, 761, 772, 774, 795, 814, 819, 852, 861, 883, 902]}, "(ζ, ζ, 0)": {"ζ = 0": [0, 0, 0, 143, 143, 225, 226, 233, 254, 259, 259, 274, 279, 283, 304, 307, 308, 316, 318, 326, 326, 341, 341, 342, 342, 363, 366, 366, 391, 394, 397, 406, 423, 426, 436, 453, 453, 463, 469, 476, 478, 489, 521, 521, 531, 534, 551, 552, 553, 564, 572, 574, 585, 587, 591, 594, 603, 618, 621, 621, 624, 639, 649, 656, 667, 671, 671, 678, 690, 704, 739, 743, 771, 773, 780, 797, 813, 818, 873, 894, 926], "ζ = 1/3*": [168, 177, 186, 228, 235, 238, 244, 248, 261, 262, 273, 282, 295, 303, 307, 311, 312, 325, 330, 340, 357, 361, 365, 369, 372, 377, 388, 393, 399, 402, 416, 420, 435, 441, 445, 450, 457, 458, 467, 478, 483, 485, 490, 505, 510, 518, 520, 526, 536, 545, 551, 557, 563, 564, 582, 586, 591, 600, 607, 617, 622, 635, 646, 657, 660, 669, 677, 683, 690, 700, 733, 758, 766, 777, 793, 813, 836, 851, 864, 869, 897], "ζ = 1/2": [157, 166, 187, 195, 205, 219, 227, 228, 255, 269, 283, 292, 295, 300, 311, 317, 327, 327, 341, 343, 346, 354, 360, 370, 372, 380, 381, 396, 400, 410, 414, 421, 425, 438, 443, 456, 456, 458, 464, 476, 486, 488, 492, 500, 512, 515, 522, 524, 539, 540, 551, 552, 572, 579, 583, 586, 595, 600, 606, 616, 638, 638, 643, 645, 665, 673, 680, 682, 695, 700, 709, 761, 772, 774, 795, 814, 819, 852, 861, 883, 902]}, "(0, 0, ζ)": {"ζ = 0": [0, 0, 0, 143, 143, 225, 225, 233, 257, 259, 259, 274, 279, 279, 304, 304, 316, 316, 325, 326, 326, 341, 341, 341, 343, 365, 366, 366, 391, 394, 394, 412, 423, 423, 453, 453, 463, 463, 466, 476, 476, 489, 489, 521, 534, 534, 552, 553, 553, 564, 570, 574, 574, 588, 591, 591, 613, 618, 618, 624, 624, 630, 649, 649, 663, 670, 671, 671, 704, 704, 743, 771, 771, 771, 774, 813, 813, 815, 848, 883, 927], "ζ = 3/4*": [45, 45, 94, 126, 126, 232, 232, 233, 242, 263, 263, 274, 282, 282, 303, 303, 316, 317, 317, 323, 323, 339, 341, 345, 345, 363, 366, 366, 391, 393, 393, 413, 413, 434, 445, 445, 459, 470, 470, 482, 482, 487, 487, 525, 537, 537, 553, 557, 558, 558, 564, 573, 573, 593, 594, 594, 612, 614, 614, 622, 622, 629, 646, 646, 654, 672, 672, 681, 706, 706, 744, 769, 771, 771, 778, 813, 813, 814, 845, 886, 927], "ζ = 3/2": [79, 79, 100, 100, 167, 194, 233, 237, 237, 270, 270, 274, 286, 286, 297, 297, 309, 318, 318, 320, 320, 341, 341, 349, 349, 365, 369, 369, 391, 392, 392, 402, 402, 442, 442, 447, 458, 471, 471, 484, 484, 488, 488, 524, 540, 540, 549, 553, 563, 565, 565, 569, 569, 594, 599, 599, 609, 609, 609, 619, 619, 634, 644, 644, 646, 672, 672, 688, 707, 707, 746, 766, 771, 771, 781, 813, 813, 813, 843, 888, 926]}}, "density_of_states": {"bin_width_cm-1": 50, "percent_of_modes": [0, 0, 1, 3, 5, 7, 10, 8, 9, 9, 8, 10, 8, 8, 2, 4, 4, 3, 1]}, "mean_frequency_cm-1": 493, "mean_frequency_by_element_cm-1": {"Mg": 381, "Al": 444, "O": 530}, "debye_temperature_of_the_mean_frequency_K": 945, "widest_gap_cm-1": 0, "zero_point_energy_meV_per_atom": 91.6, "vibrational_free_energy_meV_per_atom": {"50 K": 92, "100 K": 91, "200 K": 88, "298 K": 79, "600 K": 22, "1000 K": -106}, "vibrational_entropy_J_per_K_mol_atoms": {"50 K": 0.1, "100 K": 1.2, "200 K": 5.7, "298 K": 11.0, "600 K": 24.6, "1000 K": 36.3}, "isochoric_heat_capacity_J_per_K_mol_atoms": {"50 K": 0.5, "100 K": 3.2, "200 K": 10.7, "298 K": 15.9, "600 K": 22.0, "1000 K": 23.8}, "isochoric_specific_heat_at_298_K_J_per_g_K": 0.78, "mean_on_site_force_constant_N_per_m": {"Mg": 242, "Al": 367, "O": 298}, "rms_displacement_along_one_axis_at_298_K_Å": {"Mg": 0.064, "Al": 0.057, "O": 0.062}, "rms_displacement_along_one_axis_at_0_K_Å": {"Mg": 0.046, "Al": 0.042, "O": 0.049}, "rms_displacement_by_axis_at_298_K_Å": {"Mg": {"c": 0.069, "perpendicular to c": 0.061}, "Al": {"c": 0.06, "perpendicular to c": 0.056}, "O": {"c": 0.064, "perpendicular to c": 0.061}}}, "ground_state": {"method": "r²SCAN", "program": "dft", "energy_above_hull_meV_per_atom": 30, "magnetic_order": "none"}, "notes_on_the_results": {"notes": ["The zone's boundary is listed only where a wave doubles the cell. The softest mode there has 48% of its kinetic energy on Al and 46% on O, and moves the atoms mostly perpendicular to c. Al moves furthest.", "The spectrum has no gap wider than 6 cm⁻¹."]}, "run_times": {"this_property": ["r²SCAN single point, 43 runs (27 atoms, 32 k-points): 15 to 22 s each on 4 vCPUs (AMD EPYC), summing to 13 min.", "r²SCAN single point, 117 runs (54 atoms, 16 k-points): 9 to 18 s each on 16 vCPUs (AMD EPYC), summing to 25 min.", "r²SCAN DFPT permittivity and Born charges with their ground state (27 atoms, 32 k-points, further k-points of its own for the field's response): 43 s on 4 vCPUs (Intel Xeon Platinum 8488C).", "phonopy, phonon spectrum and thermal properties from given force constants (27 atoms): 28 s on 4 vCPUs (Intel Xeon).", "phonopy, phonon density of states from given force constants (27 atoms): 12 s on 4 vCPUs (Intel Xeon).", "phonopy, phonon dispersion from given force constants (27 atoms): 2 s on 4 vCPUs (Intel Xeon).", "Together these used 7.5 vCPU-hours."]}}